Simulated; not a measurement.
{"formula": "Ca9In3O2", "space_group": "C2/m", "property": "magnetic moments under pressure", "method": {"name": "r²SCAN, from cells of slightly less and more volume with the shape and atoms relaxed, at 0 K", "program": "dft", "known_error": "In our tests of r²SCAN on three strongly magnetic metals, the net moment's fall with pressure was within 12% of the measured one in two of them, but three times too small in YFe₂, and in 29 crystals whose d ln m/d ln V was 1 or more, another meta-GGA found no magnetic order in half, and typically differed by a factor of two in the rest."}, "notes": ["The remaining notes are on the crystal's structure and ground state.", "r²SCAN can give a metal moments that are too large, or that the real one lacks, and can choose the wrong order."], "caution": "Some of these results are doubtful; see the notes after them.", "values": {"log_moment_slope_with_log_volume": 0.75, "hydrostatic_bulk_modulus_GPa": 41.4}, "structure": {"cell": {"a": 11.847, "b": 7.118, "c": 8.568, "beta": 93.55}, "sites": [["Ca", "2a", 0, 0, 0], ["Ca", "4e", 0.25, 0.25, 0], ["Ca", "4i", 0.3341, 0, 0.3219], ["Ca", "8j", 0.0915, 0.2379, 0.3236], ["In", "2b", 0, 0.5, 0], ["In", "4i", 0.1645, 0, 0.663], ["O", "4i", 0.1688, 0, 0.1646]], "relaxed_in": "r²SCAN", "starting_structure": "a calculated one from the Alexandria database"}, "ground_state": {"method": "r²SCAN", "program": "dft", "energy_above_hull_meV_per_atom": 22, "magnetic_order": "ferrimagnetic"}, "notes_on_the_results": {"notes": ["With 2% less and more volume (steps of 0.02 in ln V), and the shape and atoms relaxed, in the same magnetic order, the pressure changes by +0.86 and −0.79 GPa, which is a bulk modulus of 41.4 GPa. Each 1% of volume changes a by 0.32%, b by 0.35% and c by 0.33%, and the angles too.", "The integral of the spin density's size, which is 0.13 μB per atom, changes by −1.39% when squeezed and by +1.61% when stretched, so d ln m/d ln V is 0.75. The net moment changes by −0.003 and +0.005 μB per formula unit.", "Its elastic constants didn't settle whether the structure is mechanically stable, and these results are for it with its symmetry kept.", "The remaining notes are on the crystal's structure and ground state.", "The crystal's relaxation began in space group P-3m1 with 14 atoms in the primitive cell, and didn't keep that symmetry."]}, "run_times": {"this_property": ["r²SCAN relaxation in a fixed cell, 7 runs (56 atoms, 100 k-points, spin-polarised): from 7.7 min (1 step) to 16 min (4 steps) on 16 vCPUs (AMD EPYC), summing to 79 min."]}}